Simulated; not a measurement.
{"formula": "Sc3IrIn3Sn2", "space_group": "P-62m", "property": "Mössbauer parameters", "of": {"nucleus": "119Sn"}, "method": {"name": "r²SCAN", "program": "dft", "known_error": "In our tests its isomer shifts missed 27 measured ones by 0.12 mm/s on average, and its splittings were typically a quarter off, and too large for tin(II)."}, "notes": ["The parameters are for atoms at rest. Velocities are for the γ ray of 23.87 keV. The splitting has the sign of eQVzz, for the excited level's tabulated quadrupole moment Q of −132 mb (Stone, IAEA, INDC(NDS)-0833, 2021).", "The isomer shift is against CaSnO₃ or SnO₂, from the density at the nucleus by a straight line that is fitted to the measured shifts of 27 sites. How well it ranks similar crystals hasn't been tested.", "Spin–orbit coupling is left out, which can move the gradients at and beside Ir, In and Sn. In our tests it moved some heavy elements' by next to nothing, and Bi's in Bi₂Se₃ by over half."], "structure": {"cell": {"a": 7.368, "c": 4.233}, "sites": [["Sc", "3f", 0.3808, 0, 0], ["Ir", "1a", 0, 0, 0], ["In", "3g", 0.7596, 0, 0.5], ["Sn", "2d", "1/3", "2/3", 0.5]], "relaxed_in": "r²SCAN", "starting_structure": "a calculated one from the Alexandria database"}, "values": {"sites": {"Sn": {"isomer_shift_mm_per_s": 1.74, "quadrupole_splitting_mm_per_s": 0.89, "Vzz_1e21_V_per_m2": -10.7, "asymmetry": 0, "Vzz_axis": "along c"}}}, "ground_state": {"method": "r²SCAN", "program": "dft", "energy_above_hull_meV_per_atom": 22, "magnetic_order": "none"}, "notes_on_the_results": {"notes": ["By Löwdin's projections, Sn's valence shell holds 1.30 s and 3.23 p electrons, of which the p orbital along the axis of Vzz holds 1.22 electrons, and the two across it 1.00 each on average. These counts move charge from anions to cations, so they compare only between sites with like neighbours, and to about 0.03 electron. In our tests such counts followed large changes of a gradient, but not always those of about 10%. In a few test crystals an s electron was worth about +3.6 mm/s of shift, and a p electron −0.4."]}, "run_times": {"this_property": ["r²SCAN single point with electric field gradients (9 atoms, 2,299 k-points): 20 s on 16 vCPUs (AMD EPYC).", "r²SCAN single point with electric field gradients (9 atoms, 1,215 k-points): 41 s on 4 vCPUs (AMD EPYC).", "r²SCAN single point (9 atoms, 588 k-points): 34 s on 4 vCPUs (AMD EPYC).", "Together these used 10 vCPU-minutes."]}}